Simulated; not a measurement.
{"formula": "MgAgAu6", "space_group": "P-6m2", "property": "plasma frequency and Fermi velocity", "method": {"name": "r²SCAN", "program": "The DFT code and BoltzTraP2 26.3.1", "known_error": "In our tests on 28 metals, its plasma frequencies missed the measured ones by 13% in the median and were mostly too high, most of all in the magnets Fe and FeSn, at 1.7 and 2.6 times the measured."}, "notes": ["BoltzTraP2 interpolated the bands from 300 irreducible k-points. The sums over the Fermi surface are at 300 K, without spin–orbit coupling. The plasma frequency is Drude's, unscreened. All electrons are taken to have one mean free path λ, which isn't calculated. Correlations that make electrons heavier are left out."], "values": {"plasma_frequency_eV": 7.54, "rms_fermi_velocity_1e5_m_per_s": 11.3, "resistivity_times_mean_free_path_1e-16_ohm_m2": 10.3, "lowest_plasma_frequency_eV": 7.32, "highest_plasma_frequency_eV": 7.95, "resistivity_times_mean_free_path_along_best_axis_1e-16_ohm_m2": 9.72, "resistivity_times_mean_free_path_along_worst_axis_1e-16_ohm_m2": 10.6}, "structure": {"cell": {"a": 5.78, "c": 4.811}, "sites": [["Mg", "1a", 0, 0, 0], ["Ag", "1d", "1/3", "2/3", 0.5], ["Au", "3j", 0.4997, 0.5003, 0], ["Au", "3k", 0.8349, 0.1651, 0.5]], "relaxed_in": "r²SCAN", "starting_structure": "a calculated one from the Alexandria database"}, "ground_state": {"method": "r²SCAN", "program": "dft", "energy_above_hull_meV_per_atom": 12, "magnetic_order": "none"}, "notes_on_the_results": {"notes": ["The plasma frequency is 7.32 eV in the ab plane and 7.95 along c, with a root mean square of 7.54. On their own k-mesh, these sums have 0.30 states per eV and atom at the Fermi level.", "The resistivity times λ is 10.6 × 10⁻¹⁶ Ω m² in the ab plane and 9.72 along c, with a harmonic mean of 10.3."]}, "run_times": {"this_property": ["r²SCAN single point with band energies, 2 runs (8 atoms, 392 k-points): 16 s (bands at 60 k-points) and 26 s (bands at 152 k-points) on 4 vCPUs (AMD EPYC).", "r²SCAN single point with band energies, 3 runs (8 atoms, 392 k-points): from 19 s to 21 s (both of those: bands at 320 k-points) on 16 vCPUs (AMD EPYC), summing to 59 s.", "BoltzTraP2, band interpolation and Boltzmann transport, 3 runs (8 atoms, 4 bands): from 10 s (60 irreducible k-points) to 10 s (300 irreducible k-points) on 4 vCPUs, summing to 30 s.", "Together these used 21 vCPU-minutes."]}}